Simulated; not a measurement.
{"formula": "Ca3Pt8Ga", "space_group": "R3m", "property": "optical response and colour of a metal", "method": {"name": "r²SCAN", "program": "dft", "known_error": "In our tests on 21 metals, its reflectance near 633 nm missed the measured one by 4 percentage points in the median, but by 19 to 28 in copper, TiN and AuAl₂, and in an earlier test by 38 in VN."}, "notes": ["The spectrum is that of independent particles, without local fields or spin–orbit coupling. The free electrons' damping isn't calculated, but taken as 0.1 eV. The transitions between bands are smeared by 0.1 eV, and their lifetimes, which would smooth peaks and dips, are left out.", "A reflectance is a flat surface's at normal incidence, and the colour is that of its mirror reflection in daylight. They and ε are means over polarisations. The film is free-standing and has that mean ε, and the sunlight is AM1.5G. The sphere is far smaller than the wavelength, and a value for a range is a mean over photon energy. The dip is the lowest clear local minimum from 390 to 750 nm, and its place is only rough.", "The lowest plasmon is taken as the first energy at which ε₁ rises through zero with an ε₂ under 2, or under 5 if that zero is sharp."], "values": {"unscreened_plasma_energy_of_free_electrons_eV": 3.83, "least_unscreened_plasma_energy_over_polarisations_eV": 3.64, "polarisation_of_plasmon_and_onset": "none, as they are those of the mean ε", "lowest_plasmon_eV": null, "interband_onset_eV": null, "reflectance_percent": {"450 nm": 56, "550 nm": 58, "633 nm": 55, "650 nm": 55}, "permittivity_at_633_nm": {"ε1": 0.9, "ε2": 23}, "dip_in_reflectance": {"wavelength_nm": 710, "reflectance_percent": 54}, "interband_ε2": {"0.5 eV": 70, "0.75 eV": 42, "1 eV": 35, "1.25 eV": 28, "1.5 eV": 23, "2 eV": 23, "3 eV": 14, "5 eV": 6.6}, "colour_CIELAB": {"L*": 80, "a*": -1, "b*": 2, "C*": 2}, "sunlight_absorbed_by_an_opaque_piece_percent": 40, "daylight_through_a_10_nm_film_percent": 21, "width_of_hyperbolic_range_eV": 0.0, "absorption_of_a_small_sphere_in_water_um2_per_um3": {"400 to 700 nm": 15, "700 to 1350 nm": 5.4}, "mean_interband_ε2_from_800_to_2500_nm": 36}, "structure": {"cell": {"a": 5.396, "c": 26.3}, "sites": [["Ca", "3a", 0, 0, 0], ["Ca", "3a", 0, 0, 0.1299], ["Ca", "3a", 0, 0, 0.5158], ["Pt", "3a", 0, 0, 0.3155], ["Pt", "3a", 0, 0, 0.8168], ["Pt", "9b", 0.1663, 0.8337, 0.4], ["Pt", "9b", 0.1665, 0.8335, 0.9001], ["Ga", "3a", 0, 0, 0.6502]], "relaxed_in": "r²SCAN", "starting_structure": "a calculated one from the Alexandria database"}, "ground_state": {"method": "r²SCAN", "program": "dft", "energy_above_hull_meV_per_atom": 64, "magnetic_order": "none"}, "notes_on_the_results": {"notes": ["The free electrons' plasma energy is 3.83 eV (3.9 across c and 3.6 along c). The mean ε₁ first rises through zero at 1.63 eV, but with an ε₂ of 22 that is too damped to count as a plasmon. The mean ε has no plasmon up to 24 eV.", "The mean ε₂ of the transitions between bands is already over 1 at 0.3 eV, the lowest energy that is looked at, so no onset is given.", "The absorption of a small sphere of it in water has no strong, clear peak between 0.5 and 5 eV, but rises to 76 μm² per μm³ by 5 eV. The sphere's plasmon needs ε₁ near −3.5 and a small ε₂.", "From 1.46 eV to 1.70 eV, ε₁ is negative for one polarisation and positive for another, and that is the widest of several such stretches. But to count as hyperbolic it has to be larger in size than ε₂ in both, and no such range is 0.05 eV wide. Within that stretch it comes nearest at 1.59 eV, where ε is −2.0 + 22i across c and 2.1 + 22i along c."]}, "run_times": {"this_property": ["r²SCAN single point with independent-particle optics (12 atoms, 256 k-points, 215 bands, k·p interpolation between the k-points): 4.7 min on 4 vCPUs (Intel Xeon)."]}}